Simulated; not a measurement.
{"formula": "C15H10AgN5O4", "space_group": "P2_1", "property": "band gap under pressure", "method": {"name": "r²SCAN+rVV10, from cells of slightly less and more volume with the shape and atoms relaxed, at 0 K", "program": "dft", "known_error": "In our tests of r²SCAN on nine mostly stiff crystals without moments, the gap's dE/d ln V was on average 1.0 eV from the measured one and its dE/dP 7 meV per GPa, though a soft crystal's error per GPa can be many times that."}, "notes": ["Its molecules, chains or layers are only weakly bound to one another, so the modulus, and any slope per GPa, is rough.", "The remaining notes are on the crystal's structure and ground state.", "r²SCAN+rVV10 puts Cu's and Ag's filled d levels too high, so such a compound's gap is typically 0.6 to 1.1 eV too narrow, and can close."], "values": {"gap_slope_with_pressure_meV_per_GPa": -88.2, "gap_slope_with_log_volume_eV": 1.41, "least_direct_gap_slope_with_log_volume_eV": 1.34, "hydrostatic_bulk_modulus_GPa": 16.0}, "structure": {"cell": {"a": 3.624, "b": 11.996, "c": 16.718, "beta": 90.44}, "sites": [["Ag", "2a", 0.0961, 0.0052, 0.2356], ["C", "2a", 0.0532, 0.8131, 0.4241], ["C", "2a", 0.1113, 0.8579, 0.4994], ["C", "2a", 0.1315, 0.5025, 0.082], ["C", "2a", 0.1542, 0.7027, 0.4068], ["C", "2a", 0.1791, 0.5632, 0.2975], ["C", "2a", 0.1844, 0.4764, 0.1633], ["C", "2a", 0.2239, 0.4276, 0.0225], ["C", "2a", 0.2695, 0.7952, 0.5603], ["C", "2a", 0.3214, 0.6387, 0.4667], ["C", "2a", 0.3347, 0.3733, 0.1839], ["C", "2a", 0.3767, 0.3249, 0.0416], ["C", "2a", 0.3734, 0.6857, 0.5426], ["C", "2a", 0.4098, 0.696, 0.856], ["C", "2a", 0.4311, 0.2995, 0.1224], ["C", "2a", 0.4634, 0.1199, 0.3964], ["O", "2a", 0.3086, 0.8736, 0.1408], ["O", "2a", 0.345, 0.3336, 0.7562], ["O", "2a", 0.3431, 0.4898, 0.3343], ["O", "2a", 0.3743, 0.2209, 0.8582], ["N", "2a", 0.0778, 0.6641, 0.3303], ["N", "2a", 0.0785, 0.5567, 0.2183], ["N", "2a", 0.2843, 0.6109, 0.8374], ["N", "2a", 0.3332, 0.0667, 0.3459], ["N", "2a", 0.4701, 0.3089, 0.8251], ["H", "2a", 0.016, 0.5831, 0.0665], ["H", "2a", 0.0291, 0.943, 0.5115], ["H", "2a", 0.0576, 0.2199, 0.7056], ["H", "2a", 0.0577, 0.1232, 0.806], ["H", "2a", 0.0758, 0.3632, 0.6223], ["H", "2a", 0.1793, 0.4496, 0.9604], ["H", "2a", 0.3161, 0.8307, 0.619], ["H", "2a", 0.3787, 0.3516, 0.2458], ["H", "2a", 0.4114, 0.5549, 0.454], ["H", "2a", 0.4558, 0.2669, -0.0048]], "relaxed_in": "r²SCAN+rVV10", "starting_structure": "a measured one from the Crystallography Open Database"}, "ground_state": {"method": "r²SCAN+rVV10", "program": "dft", "energy_above_hull_meV_per_atom": 354, "band_gap_eV": 2.6, "magnetic_order": "none"}, "notes_on_the_results": {"notes": ["With 2% less and more volume (steps of 0.02 in ln V), and the shape and atoms relaxed, the pressure changes by +0.35 and −0.29 GPa, which is a bulk modulus of 16.0 GPa. Each 1% of volume changes a by 0.53%, b by 0.10% and c by 0.37%, and the angles too.", "The r²SCAN+rVV10 gap changes by −29 meV when squeezed and by +28 meV when stretched, so dE/d ln V is 1.41 eV and dE/dP is −88.2 meV per GPa.", "The least direct gap changes by −27 meV when squeezed and by +27 meV when stretched, so its dE/d ln V is 1.34 eV and its dE/dP is −83.6 meV per GPa."]}, "run_times": {"this_property": ["r²SCAN+rVV10 relaxation in a fixed cell, 9 runs (70 atoms, 60 k-points): from 78 s (5 steps) to 5.5 min (8 steps) on 16 vCPUs, summing to 25 min.", "r²SCAN+rVV10 single point with band energies, 3 runs (70 atoms, bands at 29 k-points): from 17 s (16 k-points) to 49 s (12 k-points) on 16 vCPUs, summing to 1.8 min.", "Together these used 7.1 vCPU-hours."]}}